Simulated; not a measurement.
{"reaction": "NiCl2(OMe2) → NiCl2 + Me2O", "what": "Loss of OMe2 from dichloro(dimethyl ether)nickel as a neutral molecule, in the gas", "ligands": {"OMe2": "dimethyl ether"}, "about": "Each species is calculated as one uncharged molecule in vacuum, in its lowest form found, whatever its form in a real solid, liquid or vapour. Molecules are chosen to fill series, and some have never been made.", "series": ["Loss of OMe2 from MCl2(OMe2) as a neutral molecule, in the gas", "Loss of L from NiCl2L as a neutral molecule, in the gas"], "method": {"program": "The DFT code, in Gaussian basis sets, with all electrons and scalar relativity (X2C).", "structures": "Shapes, conformers and spins were searched with the learned potential OrbMol-v2. The lowest few of each spin were then relaxed in PBE0-D3(BJ), which also gave the harmonic vibrations. That used x2c-TZVPPall on C and H, and the energies' basis on other atoms.", "energies": "Single points on those structures, each with a search for lower electronic states, in x2c-TZVPPall (quadruple zeta from K on) with added diffuse functions, and with no counterpoise correction. Open shells are unrestricted, and so is a singlet where that lowers it. Each species has the spin that is lowest in ωB97M-V, which is the main method. ωB97M(2) is a double hybrid. Its second-order term can fail badly for a partly filled d shell, above all in the first row.", "CCSD(T)": "On restricted Hartree–Fock orbitals, in x2c-TZVPPall, plus MP2's change on going to x2c-QZVPPall with added diffuse functions. Hf to Hg instead have cc-pwCVTZ-PP and cc-pwCVQZ-PP, with core potentials. The valence is correlated, with any shells just under it, and the rest is frozen. It isn't extrapolated to a complete basis. Where CCSD(T)'s reference wasn't Hartree–Fock's lowest determinant, both runs of MP2 kept that reference, by maximum overlap. ", "thermal_terms": "An ideal gas at 1 bar, of rigid rotors with PBE0-D3(BJ)'s unscaled harmonic vibrations. The entropy of modes under about 100 cm⁻¹ is damped by Grimme's formula. Only one conformer counts, so entropies and free energies of floppy molecules are rough. All the methods share these terms, and the spin–orbit shift.", "charges_and_bond_orders": "Intrinsic charges and spin populations come from the DFT code's own form of intrinsic atomic orbitals, and bond orders are Wiberg–Mayer indices in similar orbitals.", "spin_orbit_coupling": "Only degenerate radicals' first-order lowering is counted, from their PBE0 orbitals, or for a free atom from the DFT code's built-in PBE atom."}, "check_against_measurements": "On 25 measured binding enthalpies of neutral ligands (mostly CO on transition metals, and amines and ethers on group 13), ωB97M-V is off by a mean of 13 kJ/mol (12%), and misses the marks that were set beforehand. Its changes between like molecules are 52% off, and 23 of the 27 clear ones have the right sign. The other methods' mean errors are PBE0-D3(BJ) 14% (a miss), r²SCAN-D4 17% (a miss), ωB97M(2) 27% (a miss), CCSD(T) 9.9% on 18. CCSD(T)'s leaves out 2 cases with a free Cu atom or opposed spins, withheld by a rule made after this check showed that such values can be far off.", "check_of_the_search": "Of 139 random reactions that were searched again, with 2.5 times the effort and other random starts, 0 of 263 species and 2 of 32 saddles came out over 4 kJ/mol lower. The largest fall in a barrier was 41 kJ/mol (13%). The reaction enthalpies moved by a mean of 0.1 kJ/mol (0.04%). That leaves out 1 whose repeat hadn't ended.", "doubts": ["Some of these results are doubtful; see the notes after them."], "products_less_reactants": {"enthalpy_at_298_K_kJ_per_mol": {"ωB97M-V": 87.4, "PBE0-D3(BJ)": 81.4, "r²SCAN-D4": 79.2, "ωB97M(2)": 85.6, "CCSD(T)": 93.5}, "agreement": "The 5 values agree on its sign. They span 14 kJ/mol, or 16% of ωB97M-V's.", "its_parts_kJ_per_mol": {"ωB97M-V electronic energy": 93.5, "spin–orbit shift": -0.2, "PBE0-D3(BJ) zero-point energy": -5.7, "heating to 298 K": -0.3}, "PBE0-D3(BJ)_entropy_at_298_K_J_per_mol_K": 125, "ωB97M-V_Gibbs_energy_at_1_bar_kJ_per_mol": {"298 K": 50, "500 K": 24, "700 K": -3}, "D3(BJ)_dispersion's_part_of_PBE0's_value_kJ_per_mol": 12.6}, "the_broken_bond_in_PBE0-D3(BJ)": {"ligand": "OMe2", "distances_Å": {"Ni–O": 2.02}, "bond_order": 0.21, "relaxed_force_constant_N_per_m": 104, "ligand's_intrinsic_charge_e": 0.08, "ligand's_Bader_charge_e": 0.08, "electronic_energy_to_part_the_unrelaxed_fragments_kJ_per_mol": 106, "their_relaxation_afterwards_kJ_per_mol": {"the rest": -15, "the ligand": -3}}, "ceilings_on_the_rate": {"method": "A rough ceiling, as no path was searched: the equilibrium constant, times the rate at which the two products would rejoin if every collision of hard spheres 5 Å across did so, and at most kT/h. A barrier to rejoining, a change of spin or the need to line up makes the real rate lower, perhaps by powers of ten. It's the forward rate alone, in the high-pressure limit, so a small molecule at a reactor's pressure can be far slower, and a surface far faster. The rates aren't checked against measurements, and an error of 10 kJ/mol changes one 8-fold at 300 °C. The methods share their entropies, whose error can be tenfold too, and isn't in the spread.", "200 °C": {"log10_of_the_rate_per_s": {"ωB97M-V": 6.8, "PBE0-D3(BJ)": 7.5, "r²SCAN-D4": 7.7, "ωB97M(2)": 7.0, "CCSD(T)": 6.1}, "spread_across_methods_in_powers_of_ten": 1.6, "in_ωB97M-V": {"set_by": "the products' parting", "ΔH_kJ_per_mol": 85, "log10_of_the_prefactor_of_exp(−ΔH/RT)_per_s": 16.2}}, "300 °C": {"log10_of_the_rate_per_s": {"ωB97M-V": 8.5, "PBE0-D3(BJ)": 9.0, "r²SCAN-D4": 9.2, "ωB97M(2)": 8.7, "CCSD(T)": 7.9}, "spread_across_methods_in_powers_of_ten": 1.3, "in_ωB97M-V": {"set_by": "the products' parting", "ΔH_kJ_per_mol": 84, "log10_of_the_prefactor_of_exp(−ΔH/RT)_per_s": 16.2}}, "400 °C": {"log10_of_the_rate_per_s": {"ωB97M-V": 9.7, "PBE0-D3(BJ)": 10.1, "r²SCAN-D4": 10.3, "ωB97M(2)": 9.8, "CCSD(T)": 9.2}, "spread_across_methods_in_powers_of_ten": 1.1, "in_ωB97M-V": {"set_by": "the products' parting", "ΔH_kJ_per_mol": 83, "log10_of_the_prefactor_of_exp(−ΔH/RT)_per_s": 16.1}}}, "species": [{"species": "NiCl2(OMe2)", "name": "dichloro(dimethyl ether)nickel", "formula": "C2H6Cl2NiO", "spin": "triplet", "⟨S²⟩_in_ωB97M-V": 2.005, "spins_tried": ["singlet", "triplet"], "electronic_energies_of_other_low_spins_over_this_one_kJ_per_mol": {"broken-symmetry singlet (a mixture of spins, with ⟨S²⟩ = 0.92 in ωB97M-V)": {"ωB97M-V": 61.1, "PBE0-D3(BJ)": 56.3, "r²SCAN-D4": 58.2, "ωB97M(2)": 47.9}}, "starts_relaxed": {"by the learned potential": 46, "by DFT, until clearly higher": 3}, "in_PBE0-D3(BJ)": {"bonds_to_the_centre": [{"ligand": "Cl", "count": 2, "distances_Å": {"Ni–Cl": 2.122}, "bond_order": 0.57, "relaxed_force_constant_N_per_m": 210, "ligand's_intrinsic_charge_e": -0.64}, {"ligand": "OMe2", "count": 1, "distances_Å": {"Ni–O": 2.02}, "bond_order": 0.21, "relaxed_force_constant_N_per_m": 104, "ligand's_intrinsic_charge_e": 0.08}], "angles_degrees": {"Cl–Ni–Cl": [153], "Cl–Ni–O": [103]}, "centre's_charge_e": {"intrinsic": 1.2, "Bader": 1.15}, "centre's_intrinsic_spin_population": 1.73, "dipole_moment_D": 5.31, "highest_filled_level_eV": -7.93, "orbital_gap_eV": 4.39, "zero_point_energy_kJ_per_mol": 221.7, "entropy_at_298_K_J_per_mol_K": 424, "strongest_harmonic_infrared_bands_[cm⁻¹,km/mol]": [[457, 114], [947, 99], [1106, 70], [1186, 44], [3043, 82]], "atoms_Å": "Ni 0.000 0.000 0.000; Cl 1.132 0.285 1.771; Cl -1.801 -0.387 -1.051; C 1.129 -0.528 -2.768; O 1.413 -0.097 -1.440; C 2.805 -0.146 -1.144; H 0.058 -0.440 -2.919; H 1.440 -1.567 -2.897; H 1.668 0.109 -3.473; H 3.167 -1.174 -1.222; H 2.937 0.217 -0.129; H 3.344 0.490 -1.850"}}, {"species": "NiCl2", "name": "nickel dichloride", "formula": "Cl2Ni", "spin": "triplet", "⟨S²⟩_in_ωB97M-V": 2.007, "spins_tried": ["singlet", "triplet"], "electronic_energies_of_other_low_spins_over_this_one_kJ_per_mol": {"broken-symmetry singlet (a mixture of spins, with ⟨S²⟩ = 1.00 in ωB97M-V)": {"ωB97M-V": 66.2, "PBE0-D3(BJ)": 56.2, "r²SCAN-D4": 55.9, "ωB97M(2)": 49.9}}, "starts_relaxed": {"by the learned potential": 14, "by DFT, until clearly higher": 7}, "in_PBE0-D3(BJ)": {"bonds_to_the_centre": [{"ligand": "Cl", "count": 2, "distances_Å": {"Ni–Cl": 2.054}, "bond_order": 0.73, "relaxed_force_constant_N_per_m": 266, "ligand's_intrinsic_charge_e": -0.55}], "angles_degrees": {"Cl–Ni–Cl": [180]}, "centre's_charge_e": {"intrinsic": 1.11, "Bader": 1.05}, "centre's_intrinsic_spin_population": 1.67, "dipole_moment_D": 0.0, "highest_filled_level_eV": -9.29, "orbital_gap_eV": 4.77, "zero_point_energy_kJ_per_mol": 6.3, "entropy_at_298_K_J_per_mol_K": 284, "strongest_harmonic_infrared_bands_[cm⁻¹,km/mol]": [[526, 133]], "atoms_Å": "Ni 0.000 0.000 0.000; Cl -1.714 0.454 1.037; Cl 1.713 -0.454 -1.037"}}, {"species": "Me2O", "name": "dimethyl ether", "formula": "C2H6O", "smiles": "COC", "spin": "singlet"}], "notes_on_the_results": {"doubts": ["The DFT code warned of NiCl2 in CCSD(T) (reference not lowest), so that method's value is less sure."]}, "run_times": ["search over shapes, conformers and spins, with the learned potential OrbMol-v2, 3 runs (3 to 12 atoms): 13 to 73 s each on 4 vCPUs (AMD EPYC).", "PBE0-D3(BJ) relaxations and vibrations, in the DFT code, 3 runs (3 to 12 atoms): 11 to 1,188 s each on 4 vCPUs (AMD EPYC).", "single points in four functionals, with PBE0's charges and bond orders, in the DFT code, 5 runs (3 to 12 atoms): 22 to 478 s each on 4 vCPUs (AMD EPYC).", "CCSD(T) in a triple-zeta basis, and MP2 in a quadruple-zeta one, in the DFT code (12 atoms): 1,890 s on 16 vCPUs (AMD EPYC).", "CCSD(T) in a triple-zeta basis, and MP2 in a quadruple-zeta one, in the DFT code, 2 runs (3 atoms): 91 to 153 s each on 4 vCPUs (AMD EPYC, Intel Xeon).", "CCSD(T) in a triple-zeta basis, and MP2 in a quadruple-zeta one, in the DFT code (9 atoms): 9 s on 8 vCPUs (AMD EPYC).", "PBE0-D3(BJ) single points of the two unrelaxed fragments, in the DFT code (3 atoms): 19 s on 4 vCPUs (AMD EPYC)."]}